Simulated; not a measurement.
{"formula": "Pr3Ag4Sn4", "space_group": "Immm", "property": "relaxed structure and formation energy", "method": {"name": "r²SCAN", "program": "our DFT code", "known_error": "On compounds of trivalent lanthanides with 4f in the core in our tests, it missed measured volumes by 1.5% and five formation enthalpies by 0.1 eV per atom on average. Its competing phases and elements may have used one too. Put on one zero, their energies agreed within 0.13 meV per atom in nine of ten, but about one magnetic run in fifty ended in another state."}, "notes": ["A learned potential took the relaxation's first steps, and DFT finished it. No distortion of lower symmetry was looked for, except any that an order of spins or orbitals brings, so the crystal may be unstable against one.", "The values with spin–orbit coupling rest on a further run, with no atom moved. All the others leave it out. The coupling's change in the states at the Fermi level is from a coarse mesh of k-points, which in our tests left it up to 0.06 per eV per atom off.", "The hull is built from a list of measured and predicted phases of these elements, in the same method. Most of those were relaxed by a learned potential and then loosely by DFT, which in a few left the potential's cell as it was.", "The states at the Fermi level are averaged over about 0.1 eV.", "A label such as Pr1 counts that element's sites, in the structure's order.", "The formation energy is relative to double hcp Pr, fcc Ag and grey Sn.", "Our list of phases has no other structure of this formula, so none was compared.", "Pr is calculated as trivalent, with its 4f electrons held in the core, so their moment and levels are left out. Its PAW file is pslibrary's, regenerated with an added f projector that was set by agreement with VASP.", "Holding 4f in the core leaves false steps in formation energy from one lanthanide to the next. The energy above the hull mostly cancels these steps. r²SCAN puts grey tin, the reference for Sn, about 0.1 eV per atom too far below white tin, the metal (against the real difference in Mehl et al., arXiv:2010.07168). So a metal's formation energy can be about 0.1 eV too high for each Sn atom, as our fit to measured intermetallics also finds, with a wide scatter. That changes its energy above the hull only where elemental Sn is a competing phase. A frozen 4f shell overstates the lanthanides' contraction. In our r²SCAN tests against measured cells, insulators' volumes were typically 2% too large with Pr or Nd and 1 to 2% too small with Dy to Tm, against 0.5% too large with Y, La or Lu.", "Its values with spin–orbit coupling are our DFT code's without it, plus the changes that VASP finds in r²SCAN, since our DFT code can't add it with our PAW files that hold 4f electrons in the core."], "structure": {"cell": {"a": 4.696, "b": 7.403, "c": 15.606}, "sites": [["Pr", "2a", 0, 0, 0], ["Pr", "4j", 0.5, 0, 0.3696], ["Ag", "8l", 0, 0.3067, 0.3304], ["Sn", "4h", 0, 0.1935, 0.5], ["Sn", "4i", 0, 0, 0.2156]], "relaxed_in": "r²SCAN", "before_relaxation": {"source": "a calculated one from the Materials Project", "space_group": "Immm", "cell": {"a": 4.694, "b": 7.41, "c": 15.607}, "sites": [["Pr", "2a", 0, 0, 0], ["Pr", "4j", 0.5, 0, 0.3695], ["Ag", "8l", 0, 0.3064, 0.3301], ["Sn", "4h", 0, 0.1935, 0.5], ["Sn", "4i", 0, 0, 0.2156]]}}, "values": {"formation_energy_eV_per_atom": -0.616, "energy_above_hull_meV_per_atom": 0, "band_gap_eV": 0.0, "states_at_fermi_level_per_eV_per_atom": 0.2, "unenhanced_sommerfeld_coefficient_mJ_per_K2_per_mol_of_atoms": 0.48, "density_g_per_cm3": 8.14, "volume_Å3_per_atom": 24.66, "magnetic_order_without_4f_moments": "none", "formation_energy_with_spin_orbit_eV_per_atom": -0.613, "band_gap_with_spin_orbit_eV": 0.0, "states_at_fermi_level_with_spin_orbit_per_eV_per_atom": 0.2, "dimensions_of_bonding": 3, "is_polar": false, "nearest_neighbours_Å": {"Ag–Sn": 2.78, "Pr–Sn": 3.27, "Pr–Ag": 3.32}, "neighbours": {"Pr1": "6 Sn (4 at 3.27 and 2 at 3.37 Å)", "Pr2": "6 Ag (4 at 3.32 and 2 at 3.43 Å), 6 Sn (2 at 3.36 and 4 at 3.42 Å) and 1 Pr at 4.07 Å [2 more Sn at 3.93 Å]", "Ag": "4 Sn (1 at 2.78, 2 at 2.84 and 1 at 2.89 Å), 1 Ag at 2.86 Å and 3 Pr (2 at 3.32 and 1 at 3.43 Å)", "Sn1": "2 Ag at 2.78 Å, 1 Sn at 2.86 Å and 6 Pr (2 at 3.27 and 4 at 3.42 Å)", "Sn2": "6 Ag (4 at 2.84 and 2 at 2.89 Å) and 3 Pr (2 at 3.36 and 1 at 3.37 Å) [2 more Pr at 3.93 Å]"}, "lowest_mixture_of_other_formulas": [{"formula": "Pr3Ag6Sn5", "space_group": "Pmmn", "share_of_atoms": 0.487, "formation_energy_eV_per_atom": -0.466, "structure_is_by_analogy": true}, {"formula": "PrAgSn", "space_group": "P6_3mc", "share_of_atoms": 0.465, "formation_energy_eV_per_atom": -0.693, "structure_is_from": "the Materials Project"}, {"formula": "Pr5Sn13", "space_group": "Immm", "share_of_atoms": 0.048, "formation_energy_eV_per_atom": -0.588, "structure_is_by_analogy": true}], "energy_above_that_mixture_meV_per_atom": -38}, "measured": ["The measured magnetic order is antiferromagnetic, by neutron diffraction, on a powder (Wawrzyńska and Szytuła, Materials Science-Poland, 2006). The calculation holds the 4f electrons of Pr in the core, and so leaves out their moments.", "A real order can be non-collinear, or repeat over a longer distance than any of the few arrangements that are calculated."], "notes_on_the_results": {"notes": ["The relaxed crystal is itself among the listed phases, one from the Materials Project, and the Materials Project or the COD lists a sample in its space group.", "No lower state came from starting with parallel spins."]}, "run_times": {"relaxation_and_ground_state": ["Our DFT code, r²SCAN single point, 4 runs (11 atoms): from 17 s (45 k-points, spin-polarised) to 20 s (135 k-points, spin-polarised, light settings) on 4 vCPUs (AMD EPYC), summing to 73 s.", "Our DFT code, r²SCAN single point (11 atoms, 432 k-points): 16 s on 16 vCPUs (AMD EPYC).", "Our DFT code, r²SCAN relaxation (11 atoms, 135 k-points, 5 steps): 14 s on 16 vCPUs (AMD EPYC).", "Our DFT code, r²SCAN single point with band energies (11 atoms, 200 k-points, bands at 175 k-points): 15 s on 16 vCPUs (AMD EPYC)."]}}